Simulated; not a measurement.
{"material": "Ir(001) on WO₃(010) (monoclinic tungsten trioxide structure)", "family": "metal films on oxides and halides", "design": {"metal": "Ir(001)", "substrate": "WO3(010)"}, "interface": "Ir(001) on WO₃(010) (monoclinic tungsten trioxide structure)", "metal_structure": "fcc", "model": "A clean film on a clean face, at 0 K. It is strained to a common cell with at least six of its atoms to a layer, and never to a smaller one or a multiple of that, even where the two lattices match, so it usually meets the face at many different sites. The work of adhesion is the work to part them, or twice the metal's surface energy if that is less. The contact angle follows from it by the Young–Dupré equation.", "method": "r²SCAN+rVV10 with PAW at 450 eV, in the DFT code. The learned potential PET-MAD searched for the face's reconstruction and the film's placing, and DFT relaxed the lowest that it found, with the ceramic's lower half held and the film's outer layers rigid. There is no dipole correction. Each material's crystal and surface energy, and an insulator's band edges, were calculated once beforehand, and aren't among this design's timed runs.", "check_against_measurements": {"summary": "The work of adhesion was compared with published wetting, mostly read at second hand (Harding 1970, Ogino 1973, Li 1992, Gladkikh 2015, and others). Nearly all is of liquid drops, whose works were divided by 0.78, the median ratio of the liquids' measured tensions to the calculated surface energies. On 46 pairs, changes were 0.73 J/m² off, against 0.84 for predicting none, but changes of substrate alone were no better than predicting none, and Fe, Co and Ni on silica came out about 1 J/m² too low. So the least change is supported only for a change of metal. A single contact angle, fitted to all pairs, does better, at 0.60. Pairs that reacted in the laboratory were left out, though some are allowed here, such as Ti on MgO. The angle was not scored, and the height and the barrier are unchecked. Three pairs that were found later, on Y₂O₃ and BaTiO₃, were missed by 0.4 to 0.6 J/m², and leave those figures nearly as they are. Only 16 of the listed crystals were compared, so the rest are unchecked, as are films of Sb, Bi and compounds.", "properties": {"work of adhesion": {"bar": "missed, with an error in a change of 0.73 J/m² where at most 0.45 was allowed, and 73% of signs right where 80% were needed", "least_change_taken_as_resolved": "0.8 J/m²"}}, "failed": {"a work of adhesion's change between two substrates": "an error in a change of 0.68 J/m², against a bar of 0.45 and 0.60 for predicting no change"}}, "known_limit": "The work to part is the strained film's, while the metal's surface energy is the unstrained one. The contact angle, the cap on the work of adhesion and any interface energy therefore mix the two, and may be biased where the strain changes the film's area by over 5%, as it does in this cell. The size of that bias wasn't calculated.", "warnings": ["A barrier below about 1 eV may be no barrier at all, since r²SCAN's Fermi level stops near its own conduction edge, which lies up to 0.8 eV below HSE06's.", "There is no Hubbard U, and no spin unless the metal is a magnet, so electrons that pass to the oxide's cations are poorly described."], "work_of_adhesion_J_per_m2": 0.83, "work_to_part_J_per_m2": 0.83, "work_to_part_before_sides_relax_J_per_m2": 1.07, "work_to_part_by_PET_MAD_J_per_m2": 0.43, "given_back_as_sides_relax_J_per_m2": {"film": 0.05, "ceramic": 0.19}, "contact_angle_degrees": 140, "metal_surface_energy_J_per_m2": 3.55, "ceramic_surface_energy_mean_of_both_faces_J_per_m2": 0.78, "first_layer_above_highest_ceramic_atom_angstrom": 2.02, "first_layer_to_nearest_ceramic_atom": {"Ir–O": {"least_angstrom": 1.96, "mean_angstrom": 3.13, "film_atoms": 8, "film_atoms_near_the_least": 2, "near_means_within_angstrom": 0.35}, "Ir–W": {"least_angstrom": 3.69, "mean_angstrom": 4.33, "film_atoms": 8, "film_atoms_near_the_least": 2, "near_means_within_angstrom": 0.35}}, "in_the_top_angstrom_of_a_cell_of_the_bare_face": "2 O", "area_angstrom2": 55.4, "film_principal_strains": [-0.0033, -0.0544], "angle_as_laid_between_film_shortest_in_plane_bond_and_face_shortest_repeat_degrees": 45.6, "k_mesh": [4, 4, 1], "electron_barrier_with_HSE06_edges_eV": 0.12, "ceramic_HSE06_gap_on_its_mesh_eV": 3.1, "barrier_range_over_the_middle_atoms_eV": 0.44, "barrier_definition": "The bulk's HSE06 conduction edge, lined up on the electrostatic potential at the slab's middle atoms, less the slab's r²SCAN+rVV10 Fermi level. The range is the span of those atoms' line-ups. That span is between single sites of a thin, relaxed slab, and isn't the mean's error. In 173 test designs the innermost atoms alone moved the mean by at most about 0.25 eV.", "bulk_HSE06_and_r2SCAN_edges_seconds_on_16_CPUs": 1172, "crystals": ["WO₃ is indexed in P21/c, with a = 7.277 Å, b = 7.432 Å, c = 10.402 Å, β = 132.9°, as DFT relaxed it. It started from the Crystallography Open Database's entry 2106382, which PET-MAD relaxed first."], "structure_relaxed_by_PET_MAD": {"cell_angstrom": [[-4.955, 5.329, 0.0], [-5.446, -5.329, 0.0], [0.0, 0.0, 34.703]], "elements": ["O", "O", "O", "O", "O", "W", "O", "W", "W", "O", "W", "O", "O", "O", "O", "O", "O", "O", "O", "O", "O", "W", "O", "W", "W", "O", "W", "O", "O", "O", "O", "O", "O", "O", "O", "O", "O", "W", "O", "W", "W", "O", "W", "O", "O", "O", "O", "O", "O", "O", "O", "O", "O", "W", "O", "W", "W", "O", "W", "O", "O", "O", "O", "O", "Ir", "Ir", "Ir", "Ir", "Ir", "Ir", "Ir", "Ir", "Ir", "Ir", "Ir", "Ir", "Ir", "Ir", "Ir", "Ir", "Ir", "Ir", "Ir", "Ir", "Ir", "Ir", "Ir", "Ir", "Ir", "Ir", "Ir", "Ir", "Ir", "Ir", "Ir", "Ir"], "positions_angstrom": [[-7.886, 0.267, 5.506], [-4.631, 2.788, 5.5], [-6.612, -3.973, 7.449], [-1.372, -1.205, 7.168], [-6.393, -1.299, 7.172], [-2.588, -0.074, 7.977], [-6.269, 1.454, 7.33], [-5.461, -2.696, 7.947], [-4.825, 2.874, 7.171], [-3.939, -1.248, 7.955], [-7.607, 0.231, 7.167], [-3.675, 1.396, 7.634], [-3.988, -3.794, 7.674], [-9.043, -1.163, 7.599], [-5.77, -2.612, 9.642], [-2.152, -0.018, 9.65], [-7.35, 0.025, 9.49], [-5.255, 2.887, 9.48], [-4.104, -1.154, 11.272], [-3.635, 1.543, 11.218], [-3.922, -3.795, 11.185], [-2.76, -0.066, 11.748], [-9.214, -1.071, 11.279], [-5.391, -2.744, 11.793], [-4.925, 2.899, 11.188], [-6.543, -4.106, 11.836], [-7.568, 0.192, 11.204], [-6.404, 3.903, 11.801], [-6.691, -1.37, 11.801], [-6.222, 1.307, 11.624], [-4.888, -2.607, 13.429], [-2.996, 0.11, 13.436], [-8.197, 0.11, 13.567], [-4.643, 2.722, 13.574], [-6.472, -4.058, 15.37], [-1.533, -1.393, 15.192], [-6.662, -1.477, 15.192], [-2.401, 0.191, 15.731], [-6.298, 1.197, 15.166], [-5.153, -2.458, 15.743], [-5.175, 2.581, 15.194], [-4.044, -1.079, 15.689], [-7.954, -0.102, 15.241], [-3.686, 1.522, 15.804], [-3.876, -3.798, 15.771], [-9.315, -1.167, 15.726], [-5.475, -2.458, 17.503], [-2.202, -0.009, 17.49], [-7.332, -0.033, 17.333], [-5.546, 2.695, 17.343], [-3.903, -1.128, 19.322], [-3.686, 1.57, 19.246], [-8.817, 1.452, 19.28], [-2.398, 0.193, 19.59], [-9.196, -1.197, 19.027], [-5.117, -2.468, 19.581], [-5.211, 2.605, 19.027], [-6.473, -3.948, 19.518], [-7.799, -0.076, 18.993], [-6.2, 3.97, 19.77], [-6.632, -1.266, 19.772], [-6.305, 1.284, 19.555], [-4.995, -2.568, 21.346], [-2.637, 0.219, 21.344], [-10.157, 2.808, 23.314], [-7.499, 2.762, 23.426], [-12.864, 0.142, 23.317], [-10.229, 0.093, 23.421], [-7.672, 0.146, 23.427], [-10.07, 5.517, 23.427], [-10.388, -2.526, 23.428], [-12.786, 2.859, 23.423], [-11.37, 4.119, 25.304], [-8.785, 4.143, 25.271], [-14.098, 1.464, 25.312], [-11.508, 1.478, 25.261], [-8.918, 1.495, 25.311], [-6.307, 1.479, 25.353], [-11.646, -1.162, 25.304], [-9.03, -1.184, 25.353], [-10.148, 2.812, 27.286], [-7.548, 2.812, 27.286], [-12.871, 0.148, 27.286], [-10.271, 0.148, 27.286], [-7.67, 0.148, 27.286], [-10.025, 5.476, 27.286], [-10.393, -2.517, 27.286], [-12.748, 2.812, 27.286], [-11.387, 4.144, 29.203], [-8.786, 4.144, 29.203], [-14.11, 1.48, 29.203], [-11.51, 1.48, 29.203], [-8.909, 1.48, 29.203], [-6.309, 1.48, 29.203], [-11.632, -1.184, 29.203], [-9.032, -1.184, 29.203]]}, "structure_relaxed_by_DFT": {"cell_angstrom": [[-4.955, 5.329, 0.0], [-5.446, -5.329, 0.0], [0.0, 0.0, 34.703]], "elements": ["O", "O", "O", "O", "O", "W", "O", "W", "W", "O", "W", "O", "O", "O", "O", "O", "O", "O", "O", "O", "O", "W", "O", "W", "W", "O", "W", "O", "O", "O", "O", "O", "O", "O", "O", "O", "O", "W", "O", "W", "W", "O", "W", "O", "O", "O", "O", "O", "O", "O", "O", "O", "O", "W", "O", "W", "W", "O", "W", "O", "O", "O", "O", "O", "Ir", "Ir", "Ir", "Ir", "Ir", "Ir", "Ir", "Ir", "Ir", "Ir", "Ir", "Ir", "Ir", "Ir", "Ir", "Ir", "Ir", "Ir", "Ir", "Ir", "Ir", "Ir", "Ir", "Ir", "Ir", "Ir", "Ir", "Ir", "Ir", "Ir", "Ir", "Ir"], "positions_angstrom": [[-7.886, 0.267, 5.506], [-4.631, 2.788, 5.5], [-6.612, -3.973, 7.449], [-1.372, -1.205, 7.168], [-6.393, -1.299, 7.172], [-2.588, -0.074, 7.977], [-6.269, 1.454, 7.33], [-5.461, -2.696, 7.947], [-4.825, 2.874, 7.171], [-3.939, -1.248, 7.955], [-7.607, 0.231, 7.167], [-3.675, 1.396, 7.634], [-3.988, -3.794, 7.674], [-9.043, -1.163, 7.599], [-5.77, -2.612, 9.642], [-2.152, -0.018, 9.65], [-7.35, 0.025, 9.49], [-5.255, 2.887, 9.48], [-4.104, -1.154, 11.272], [-3.635, 1.543, 11.218], [-3.922, -3.795, 11.185], [-2.76, -0.066, 11.748], [-9.214, -1.071, 11.279], [-5.391, -2.744, 11.793], [-4.925, 2.899, 11.188], [-6.543, -4.106, 11.836], [-7.568, 0.192, 11.204], [-6.404, 3.903, 11.801], [-6.691, -1.37, 11.801], [-6.222, 1.307, 11.624], [-4.888, -2.607, 13.429], [-2.996, 0.11, 13.436], [-8.197, 0.11, 13.567], [-4.643, 2.722, 13.574], [-6.464, -4.058, 15.357], [-1.524, -1.395, 15.169], [-6.672, -1.468, 15.173], [-2.385, 0.176, 15.741], [-6.294, 1.196, 15.164], [-5.177, -2.446, 15.759], [-5.158, 2.576, 15.204], [-4.044, -1.073, 15.69], [-7.964, -0.082, 15.252], [-3.666, 1.526, 15.791], [-3.884, -3.785, 15.766], [-9.325, -1.157, 15.712], [-5.51, -2.451, 17.496], [-2.178, -0.014, 17.481], [-7.374, -0.055, 17.321], [-5.503, 2.726, 17.326], [-3.921, -1.113, 19.3], [-3.677, 1.568, 19.229], [-8.814, 1.47, 19.268], [-2.416, 0.185, 19.61], [-9.21, -1.18, 19.064], [-5.128, -2.476, 19.604], [-5.184, 2.635, 19.022], [-6.462, -3.963, 19.528], [-7.786, -0.055, 19.003], [-6.247, 3.953, 19.76], [-6.638, -1.283, 19.761], [-6.289, 1.277, 19.49], [-4.985, -2.561, 21.352], [-2.647, 0.228, 21.349], [-10.15, 2.815, 23.303], [-7.507, 2.783, 23.407], [-12.868, 0.149, 23.303], [-10.242, 0.114, 23.398], [-7.675, 0.152, 23.386], [-10.064, 5.512, 23.408], [-10.387, -2.516, 23.385], [-12.775, 2.851, 23.398], [-11.372, 4.126, 25.272], [-8.785, 4.147, 25.263], [-14.101, 1.47, 25.275], [-11.508, 1.483, 25.253], [-8.916, 1.495, 25.275], [-6.307, 1.483, 25.306], [-11.644, -1.16, 25.272], [-9.03, -1.181, 25.3], [-10.147, 2.815, 27.263], [-7.546, 2.815, 27.263], [-12.87, 0.15, 27.263], [-10.269, 0.15, 27.263], [-7.669, 0.15, 27.263], [-10.024, 5.479, 27.263], [-10.392, -2.514, 27.263], [-12.747, 2.815, 27.263], [-11.386, 4.147, 29.18], [-8.785, 4.147, 29.18], [-14.109, 1.482, 29.18], [-11.508, 1.482, 29.18], [-8.908, 1.482, 29.18], [-6.307, 1.482, 29.18], [-11.631, -1.182, 29.18], [-9.03, -1.182, 29.18]]}, "run_times": ["search of a film's placings with PET-MAD (96 atoms): 76 s on 16 vCPUs (AMD EPYC).", "r²SCAN+rVV10 relaxation of a slab, 5 runs (32 to 96 atoms): 50 to 423 s each on 16 vCPUs (AMD EPYC, Intel Xeon).", "r²SCAN+rVV10 levels of a slab (96 atoms): 72 s on 16 vCPUs (AMD EPYC)."]}